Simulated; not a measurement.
{"material": "amorphous AlTaO₄ on InGaSb₂", "family": "amorphous insulators on silicon, germanium and other cubic channels", "design": {"channel": "InGaSb2", "host": "Ta", "guest": "Al", "share": 0.5, "nitrogen": 0}, "what": "one periodic stack of amorphous AlTaO₄ and InGaSb₂(001), with two interfaces", "formula": "Al29Ga24In24Ta29O128Sb40", "method": "A stack is periodic, with two abrupt interfaces on InGaSb₂(001), and has no native oxide, interlayer, hydrogen or fixed charge. Both of the channel's faces end in Ga and In. The insulator has just enough extra anions to take the electrons of the faces' cut bonds. The channel is an unstrained, ordered cell of eight atoms, and not a random alloy. The insulator was melted and quenched between the faces by the learned potential PET-MAD, with every mass set to 25 u, under restraints that keep the channel whole, its back bonds free of anions, the anions apart and the film unpolarised. Then r²SCAN relaxed it for up to about eight steps at one k-point, with the channel's inner planes held, and lined up the two sides by the potentials at their atoms. The insulator's edges are medians over 6 cells of the glass alone, which PET-MAD quenched and r²SCAN relaxed. They are from PBE0 with 1/ε∞ of exact exchange, in one snapshot of PET-MAD's zero-point and 300 K vibrations. The channel's edges are HSE06's at r²SCAN's lattice, with the valence edge raised as spin–orbit coupling raises r²SCAN's. The code is our DFT code, but for the channel's lattice and spin–orbit shift and the glass's ε∞, which are VASP's.", "check_against_measurements": {"summary": "This method failed its check, against internal photoemission from one group on 12 channels and photoemission from seven groups on silicon. Between channels, a change in the insulator's conduction edge over the channel's valence edge was 0.68 eV off (root mean square), where 0.5 was allowed and predicting no change gives 0.70. A change of insulator was 0.69 eV off for electrons, against 0.64, and 0.87 for holes, against 0.92. Without silica, both were about twice as far off as predicting no change. Against internal photoemission, the conduction edges of insulators other than silica lay 0.5 eV too low on silicon, on average, and 0.5 eV too high on germanium. Barriers for holes were 0.7 eV too high on average, and Al₂O₃'s and HfO₂'s on silicon 0.9 to 2.3 eV too high. Nine of the alloy channels weren't compared, SiGe among them. The channel's gap, which the barrier for electrons subtracts, is unchecked, as are the density, the permittivity and the bonds.", "properties": {}}, "caveats": ["The potential feels no long-range field, and it sets where the ions near the interface end up, and so the interface's dipole. Melting eight pairs again in r²SCAN moved their mean barriers by up to 0.7 eV, and the standard errors leave that out.", "A stack has a gap if r²SCAN gives it over 0.3 eV at its one k-point. The others are averaged in, and the mean is unsound if they are the majority.", "By our own rule, a cell is partly crystallised if its cations' strongest Bragg peak is over half a perfect crystal's. Glassy ones have 0.15 to 0.4 of it, and some lie between.", "The hybrid's gaps of these glasses can miss those of real films by about 2 eV either way. Silica's is 9.9 eV against a measured 8.9 (Afanas'ev and Stesmans, 2000)."], "caution": "Some of these results are doubtful; see the notes after them.", "this_stack": {"electron_barrier_ev": 2.763, "hole_barrier_ev": 3.479, "r2scan_gap_at_one_k_point_ev": 0.736}, "mean_of_all_stacks": {"electron_barrier_ev": 2.535, "hole_barrier_ev": 3.706, "percent_with_a_gap": 100.0}, "partly_crystallised": false, "strongest_bragg_peak_of_the_cations": 0.225, "mean_atom_of_the_channel_faces": {"bonds_to_insulator_anions": 2.188, "bonds_to_insulator_cations": 0.125, "bonds_along_the_face": 0.0, "share_with_under_four_bonds": 0.0}, "largest_force_left_ev_angstrom": 0.089, "quench_ps": 13.8, "structure_from_learned_potential": {"lattice_angstrom": [[12.697, 0.0, 0.0], [0.0, 12.697, 0.0], [0.0, 0.0, 33.742]], "sites_fractional": [["Ga", 0.9751, 0.961, 0.4644], ["In", 0.2526, 0.2773, 0.4862], ["Ga", 0.0235, 0.5169, 0.4698], ["In", 0.2569, 0.7659, 0.4609], ["Ga", 0.5354, 0.0379, 0.4716], ["In", 0.7472, 0.2263, 0.4723], ["Ga", 0.4832, 0.465, 0.4706], ["In", 0.7666, 0.7629, 0.47], ["Sb", 0.1236, 0.3718, 0.4259], ["Sb", 0.3817, 0.1392, 0.4307], ["Sb", 0.1113, 0.8725, 0.4159], ["Sb", 0.3889, 0.6168, 0.4258], ["Sb", 0.6225, 0.3657, 0.4243], ["Sb", 0.8867, 0.1192, 0.4236], ["Sb", 0.619, 0.8817, 0.4258], ["Sb", 0.8883, 0.6248, 0.4235], ["Ga", 0.0032, 0.2516, 0.3775], ["In", 0.259, 0.0099, 0.3789], ["Ga", 0.9953, 0.744, 0.374], ["In", 0.2508, 0.4989, 0.3771], ["Ga", 0.497, 0.2492, 0.3783], ["In", 0.7497, 0.9995, 0.3761], ["Ga", 0.5036, 0.7508, 0.3786], ["In", 0.7497, 0.5004, 0.378], ["Sb", 0.1164, 0.125, 0.3293], ["Sb", 0.3836, 0.375, 0.3293], ["Sb", 0.1164, 0.625, 0.3293], ["Sb", 0.3836, 0.875, 0.3293], ["Sb", 0.6164, 0.125, 0.3293], ["Sb", 0.8836, 0.375, 0.3293], ["Sb", 0.6164, 0.625, 0.3293], ["Sb", 0.8836, 0.875, 0.3293], ["Ga", 0.0, 0.0, 0.2822], ["In", 0.25, 0.25, 0.2822], ["Ga", 0.0, 0.5, 0.2822], ["In", 0.25, 0.75, 0.2822], ["Ga", 0.5, 0.0, 0.2822], ["In", 0.75, 0.25, 0.2822], ["Ga", 0.5, 0.5, 0.2822], ["In", 0.75, 0.75, 0.2822], ["Sb", 0.1164, 0.375, 0.2352], ["Sb", 0.3836, 0.125, 0.2352], ["Sb", 0.1164, 0.875, 0.2352], ["Sb", 0.3836, 0.625, 0.2352], ["Sb", 0.6164, 0.375, 0.2352], ["Sb", 0.8836, 0.125, 0.2352], ["Sb", 0.6164, 0.875, 0.2352], ["Sb", 0.8836, 0.625, 0.2352], ["Ga", 0.0, 0.25, 0.1882], ["In", 0.25, 0.0, 0.1882], ["Ga", 0.0, 0.75, 0.1882], ["In", 0.25, 0.5, 0.1882], ["Ga", 0.5, 0.25, 0.1882], ["In", 0.75, 0.0, 0.1882], ["Ga", 0.5, 0.75, 0.1882], ["In", 0.75, 0.5, 0.1882], ["Sb", 0.1164, 0.125, 0.1411], ["Sb", 0.3836, 0.375, 0.1411], ["Sb", 0.1164, 0.625, 0.1411], ["Sb", 0.3836, 0.875, 0.1411], ["Sb", 0.6164, 0.125, 0.1411], ["Sb", 0.8836, 0.375, 0.1411], ["Sb", 0.6164, 0.625, 0.1411], ["Sb", 0.8836, 0.875, 0.1411], ["Ga", 0.9898, 0.0053, 0.0955], ["In", 0.2515, 0.2497, 0.0967], ["Ga", 0.0011, 0.5018, 0.0976], ["In", 0.2485, 0.753, 0.0918], ["Ga", 0.5019, 0.996, 0.0927], ["In", 0.7434, 0.2549, 0.0942], ["Ga", 0.5133, 0.4912, 0.0946], ["In", 0.7468, 0.7553, 0.0937], ["Sb", 0.1185, 0.3768, 0.0532], ["Sb", 0.3691, 0.1181, 0.0474], ["Sb", 0.1004, 0.8826, 0.0495], ["Sb", 0.396, 0.6197, 0.051], ["Sb", 0.5996, 0.3539, 0.0441], ["Sb", 0.8726, 0.1276, 0.0453], ["Sb", 0.6215, 0.8818, 0.0423], ["Sb", 0.8766, 0.6134, 0.0529], ["Ga", 0.9953, 0.2633, 0.0067], ["In", 0.18, 0.056, 0.008], ["Ga", 0.9975, 0.7334, 0.0104], ["In", 0.3011, 0.4492, 0.0146], ["Ga", 0.4428, 0.2046, 0.9825], ["In", 0.7142, 0.0436, 0.9907], ["Ga", 0.5324, 0.7181, 0.0048], ["In", 0.7806, 0.444, 0.013], ["O", 0.3091, 0.7291, 0.7516], ["Al", 0.8085, 0.4005, 0.8385], ["O", 0.5856, 0.1451, 0.9691], ["O", 0.415, 0.1362, 0.932], ["O", 0.9793, 0.0081, 0.5801], ["O", 0.5283, 0.0833, 0.8669], ["O", 0.0845, 0.4857, 0.8488], ["Al", 0.1247, 0.8114, 0.8871], ["O", 0.8393, 0.3255, 0.7279], ["O", 0.8615, 0.7989, 0.8647], ["Ta", 0.3227, 0.0229, 0.9131], ["O", 0.0201, 0.8619, 0.6396], ["Ta", 0.7009, 0.6045, 0.934], ["Al", 0.5047, 0.218, 0.7562], ["O", 0.9201, 0.505, 0.7625], ["Al", 0.311, 0.386, 0.9317], ["Al", 0.945, 0.8977, 0.5427], ["O", 0.2199, 0.4738, 0.9595], ["Ta", 0.9896, 0.7685, 0.6782], ["Al", 0.0865, 0.5219, 0.6713], ["O", 0.1179, 0.3684, 0.7722], ["O", 0.8713, 0.8275, 0.7051], ["Ta", 0.3208, 0.2195, 0.6831], ["Ta", 0.3731, 0.7764, 0.9203], ["O", 0.0119, 0.2141, 0.7357], ["Al", 0.8259, 0.9086, 0.7432], ["O", 0.4061, 0.3569, 0.4969], ["O", 0.354, 0.4352, 0.5768], ["O", 0.5123, 0.7139, 0.7819], ["O", 0.7225, 0.1439, 0.9073], ["O", 0.7061, 0.2282, 0.6767], ["Al", 0.4973, 0.7524, 0.6028], ["O", 0.2149, 0.1633, 0.8037], ["O", 0.0938, 0.2692, 0.857], ["O", 0.0795, 0.9977, 0.8289], ["O", 0.0798, 0.793, 0.8375], ["Ta", 0.7452, 0.6681, 0.6728], ["O", 0.017, 0.7817, 0.5548], ["O", 0.808, 0.7463, 0.6321], ["O", 0.1685, 0.2642, 0.6721], ["Al", 0.4113, 0.4441, 0.801], ["O", 0.4589, 0.7755, 0.9647], ["O", 0.4354, 0.6891, 0.8839], ["O", 0.2433, 0.1246, 0.7168], ["Al", 0.9207, 0.4337, 0.9355], ["Al", 0.6022, 0.8737, 0.7075], ["O", 0.206, 0.1544, 0.5257], ["Ta", 0.9735, 0.377, 0.7484], ["O", 0.6051, 0.8469, 0.6112], ["O", 0.8234, 0.6233, 0.714], ["Al", 0.7306, 0.3554, 0.5558], ["Ta", 0.9463, 0.3461, 0.5486], ["O", 0.7142, 0.4934, 0.558], ["O", 0.9251, 0.35, 0.8154], ["Al", 0.1842, 0.675, 0.7374], ["O", 0.3368, 0.1579, 0.6344], ["O", 0.2362, 0.2777, 0.92], ["Ta", 0.4566, 0.007, 0.8211], ["Ta", 0.6334, 0.6003, 0.5403], ["Ta", 0.7993, 0.6641, 0.8414], ["O", 0.2099, 0.9142, 0.6246], ["Ta", 0.2815, 0.1488, 0.578], ["Al", 0.7377, 0.812, 0.5934], ["Ta", 0.6287, 0.7862, 0.7962], ["O", 0.6306, 0.6294, 0.9831], ["Al", 0.5922, 0.4075, 0.8731], ["O", 0.9426, 0.646, 0.8218], ["O", 0.4804, 0.115, 0.7874], ["O", 0.5626, 0.4071, 0.6904], ["Al", 0.1916, 0.0676, 0.8404], ["Ta", 0.3886, 0.8988, 0.5302], ["O", 0.0095, 0.8774, 0.9027], ["O", 0.308, 0.3687, 0.8224], ["O", 0.5383, 0.3972, 0.6052], ["Ta", 0.1837, 0.3021, 0.8135], ["O", 0.5128, 0.9684, 0.5192], ["O", 0.1887, 0.4757, 0.6382], ["Al", 0.9999, 0.3776, 0.8613], ["O", 0.3256, 0.0326, 0.852], ["O", 0.6122, 0.2833, 0.5513], ["O", 0.3376, 0.3754, 0.694], ["O", 0.0522, 0.0582, 0.6653], ["Ta", 0.864, 0.8408, 0.9232], ["Al", 0.417, 0.5582, 0.867], ["O", 0.9676, 0.4625, 0.514], ["O", 0.0339, 0.3495, 0.9194], ["O", 0.4745, 0.8748, 0.719], ["O", 0.6391, 0.2469, 0.7532], ["O", 0.8839, 0.87, 0.494], ["O", 0.3634, 0.4783, 0.9019], ["Al", 0.0816, 0.9819, 0.6215], ["O", 0.3336, 0.0052, 0.5628], ["O", 0.604, 0.0751, 0.5935], ["O", 0.8968, 0.8993, 0.7875], ["O", 0.097, 0.1831, 0.9774], ["O", 0.7407, 0.7583, 0.9314], ["O", 0.0371, 0.9898, 0.5128], ["O", 0.4296, 0.9219, 0.9101], ["O", 0.6872, 0.5419, 0.6535], ["O", 0.5444, 0.3021, 0.9036], ["Ta", 0.7463, 0.0887, 0.6786], ["Al", 0.0751, 0.0981, 0.5443], ["O", 0.7753, 0.5264, 0.8176], ["Ta", 0.9626, 0.9109, 0.8366], ["Ta", 0.3276, 0.8865, 0.6536], ["O", 0.9285, 0.7864, 0.9674], ["O", 0.5024, 0.4664, 0.8404], ["Al", 0.7934, 0.5635, 0.7625], ["O", 0.2224, 0.2834, 0.5909], ["Al", 0.3576, 0.8619, 0.7435], ["O", 0.519, 0.499, 0.5245], ["O", 0.1028, 0.6346, 0.4892], ["O", 0.2705, 0.6886, 0.9426], ["O", 0.687, 0.8777, 0.7505], ["Al", 0.8473, 0.0839, 0.903], ["Al", 0.4507, 0.4211, 0.7217], ["O", 0.0444, 0.401, 0.5861], ["O", 0.6306, 0.1266, 0.4973], ["O", 0.1239, 0.6686, 0.8913], ["Ta", 0.5767, 0.1629, 0.9092], ["O", 0.1907, 0.3985, 0.5232], ["O", 0.8285, 0.0611, 0.6363], ["O", 0.6333, 0.7479, 0.6893], ["O", 0.0067, 0.6296, 0.6593], ["O", 0.807, 0.3274, 0.5134], ["O", 0.8165, 0.9073, 0.5715], ["O", 0.7011, 0.7221, 0.5582], ["O", 0.7522, 0.6964, 0.7823], ["O", 0.8712, 0.006, 0.8615], ["O", 0.5724, 0.9118, 0.8189], ["O", 0.5458, 0.6201, 0.5999], ["O", 0.2419, 0.7818, 0.5273], ["O", 0.3526, 0.893, 0.4768], ["O", 0.9046, 0.3575, 0.9826], ["O", 0.1794, 0.0922, 0.8931], ["O", 0.6961, 0.473, 0.7457], ["Ta", 0.0994, 0.2153, 0.9185], ["Ta", 0.4611, 0.3602, 0.5527], ["Ta", 0.1427, 0.5966, 0.9451], ["O", 0.6618, 0.7331, 0.8469], ["O", 0.6674, 0.6324, 0.4888], ["O", 0.0267, 0.4263, 0.7004], ["O", 0.4484, 0.7814, 0.556], ["Al", 0.5651, 0.9788, 0.6243], ["O", 0.4178, 0.5423, 0.6647], ["Al", 0.6452, 0.1401, 0.551], ["O", 0.167, 0.5879, 0.5716], ["Ta", 0.0814, 0.6284, 0.8327], ["O", 0.6915, 0.344, 0.8494], ["O", 0.4555, 0.3433, 0.7661], ["Ta", 0.6963, 0.3433, 0.7195], ["O", 0.8393, 0.3421, 0.5871], ["O", 0.2612, 0.9984, 0.9611], ["O", 0.247, 0.864, 0.8988], ["O", 0.1448, 0.6263, 0.7839], ["O", 0.3686, 0.9223, 0.7896], ["O", 0.0012, 0.2135, 0.538], ["O", 0.3831, 0.3406, 0.976], ["Ta", 0.1029, 0.1584, 0.6995], ["O", 0.7941, 0.5032, 0.955], ["O", 0.1471, 0.0839, 0.5912], ["O", 0.3535, 0.5789, 0.8204], ["O", 0.3943, 0.7617, 0.6374], ["O", 0.1145, 0.6622, 0.993], ["O", 0.4158, 0.525, 0.7531], ["O", 0.2734, 0.8963, 0.7047], ["Ta", 0.1277, 0.6953, 0.5386], ["O", 0.7817, 0.1293, 0.5543], ["O", 0.6354, 0.9836, 0.6736], ["O", 0.8795, 0.4142, 0.8849], ["O", 0.9628, 0.1486, 0.9142], ["Ta", 0.5451, 0.5049, 0.6397], ["Al", 0.2888, 0.4971, 0.6724], ["Ta", 0.1911, 0.4252, 0.577], ["O", 0.8162, 0.9777, 0.9401], ["O", 0.1999, 0.5722, 0.7023], ["Al", 0.8421, 0.0423, 0.5851], ["O", 0.8124, 0.0391, 0.7232], ["O", 0.4484, 0.1963, 0.7093], ["O", 0.8058, 0.6057, 0.8907], ["O", 0.0064, 0.5438, 0.9407], ["O", 0.4366, 0.9765, 0.6404], ["Al", 0.3935, 0.6442, 0.7774], ["O", 0.6082, 0.5233, 0.9047], ["O", 0.0938, 0.7632, 0.7165], ["O", 0.4065, 0.2236, 0.5574]]}, "structure_after_r2scan": {"lattice_angstrom": [[12.697, 0.0, 0.0], [0.0, 12.697, 0.0], [0.0, 0.0, 33.742]], "sites_fractional": [["Ga", 0.9729, 0.9621, 0.4627], ["In", 0.2484, 0.277, 0.4832], ["Ga", 0.0196, 0.5201, 0.4669], ["In", 0.2519, 0.761, 0.4586], ["Ga", 0.5358, 0.036, 0.4697], ["In", 0.7422, 0.2269, 0.4688], ["Ga", 0.4772, 0.4658, 0.4677], ["In", 0.7541, 0.7674, 0.4773], ["Sb", 0.1179, 0.3717, 0.4243], ["Sb", 0.3813, 0.1391, 0.4304], ["Sb", 0.1086, 0.8717, 0.4149], ["Sb", 0.3869, 0.6169, 0.4241], ["Sb", 0.6174, 0.3662, 0.4228], ["Sb", 0.8869, 0.1209, 0.4226], ["Sb", 0.6193, 0.8803, 0.4256], ["Sb", 0.8782, 0.6319, 0.4265], ["Ga", 0.0018, 0.2512, 0.376], ["In", 0.2591, 0.0093, 0.379], ["Ga", 0.9907, 0.7412, 0.3743], ["In", 0.2483, 0.4972, 0.3765], ["Ga", 0.4949, 0.247, 0.3771], ["In", 0.7498, 0.9986, 0.376], ["Ga", 0.5039, 0.7515, 0.3779], ["In", 0.7498, 0.5018, 0.3788], ["Sb", 0.1164, 0.125, 0.3293], ["Sb", 0.3836, 0.375, 0.3293], ["Sb", 0.1164, 0.625, 0.3293], ["Sb", 0.3836, 0.875, 0.3293], ["Sb", 0.6164, 0.125, 0.3293], ["Sb", 0.8836, 0.375, 0.3293], ["Sb", 0.6164, 0.625, 0.3293], ["Sb", 0.8836, 0.875, 0.3293], ["Ga", 0.0, 0.0, 0.2822], ["In", 0.25, 0.25, 0.2822], ["Ga", 0.0, 0.5, 0.2822], ["In", 0.25, 0.75, 0.2822], ["Ga", 0.5, 0.0, 0.2822], ["In", 0.75, 0.25, 0.2822], ["Ga", 0.5, 0.5, 0.2822], ["In", 0.75, 0.75, 0.2822], ["Sb", 0.1164, 0.375, 0.2352], ["Sb", 0.3836, 0.125, 0.2352], ["Sb", 0.1164, 0.875, 0.2352], ["Sb", 0.3836, 0.625, 0.2352], ["Sb", 0.6164, 0.375, 0.2352], ["Sb", 0.8836, 0.125, 0.2352], ["Sb", 0.6164, 0.875, 0.2352], ["Sb", 0.8836, 0.625, 0.2352], ["Ga", 0.0, 0.25, 0.1882], ["In", 0.25, 0.0, 0.1882], ["Ga", 0.0, 0.75, 0.1882], ["In", 0.25, 0.5, 0.1882], ["Ga", 0.5, 0.25, 0.1882], ["In", 0.75, 0.0, 0.1882], ["Ga", 0.5, 0.75, 0.1882], ["In", 0.75, 0.5, 0.1882], ["Sb", 0.1164, 0.125, 0.1411], ["Sb", 0.3836, 0.375, 0.1411], ["Sb", 0.1164, 0.625, 0.1411], ["Sb", 0.3836, 0.875, 0.1411], ["Sb", 0.6164, 0.125, 0.1411], ["Sb", 0.8836, 0.375, 0.1411], ["Sb", 0.6164, 0.625, 0.1411], ["Sb", 0.8836, 0.875, 0.1411], ["Ga", 0.9909, 0.0039, 0.0943], ["In", 0.25, 0.2506, 0.0958], ["Ga", 0.0001, 0.5029, 0.0965], ["In", 0.249, 0.7525, 0.0916], ["Ga", 0.5, 0.9971, 0.092], ["In", 0.7435, 0.2542, 0.0929], ["Ga", 0.5123, 0.4923, 0.0939], ["In", 0.7472, 0.7548, 0.0931], ["Sb", 0.1161, 0.3764, 0.0507], ["Sb", 0.3709, 0.122, 0.0447], ["Sb", 0.1032, 0.8832, 0.0471], ["Sb", 0.3939, 0.618, 0.0488], ["Sb", 0.6007, 0.3561, 0.0419], ["Sb", 0.8725, 0.1267, 0.0425], ["Sb", 0.6194, 0.8817, 0.0411], ["Sb", 0.877, 0.6149, 0.0499], ["Ga", 0.9942, 0.2624, 0.0029], ["In", 0.1838, 0.0562, 0.0047], ["Ga", 0.9989, 0.7366, 0.0076], ["In", 0.2992, 0.4458, 0.0119], ["Ga", 0.4404, 0.2029, 0.9777], ["In", 0.7128, 0.0399, 0.9888], ["Ga", 0.5257, 0.7232, 0.0024], ["In", 0.7836, 0.444, 0.0099], ["O", 0.3043, 0.7305, 0.7473], ["Al", 0.8073, 0.4091, 0.8326], ["O", 0.5827, 0.14, 0.9643], ["O", 0.4102, 0.1358, 0.9271], ["O", 0.9769, 0.007, 0.5789], ["O", 0.5242, 0.0824, 0.8622], ["O", 0.0952, 0.468, 0.8421], ["Al", 0.1246, 0.8063, 0.8809], ["O", 0.8356, 0.3294, 0.7254], ["O", 0.8635, 0.792, 0.8594], ["Ta", 0.3179, 0.0236, 0.9076], ["O", 0.0223, 0.8579, 0.6386], ["Ta", 0.6952, 0.6019, 0.9309], ["Al", 0.5027, 0.224, 0.7527], ["O", 0.9232, 0.513, 0.7545], ["Al", 0.3062, 0.3855, 0.9277], ["Al", 0.9439, 0.8999, 0.5405], ["O", 0.2164, 0.4712, 0.9569], ["Ta", 0.9819, 0.7665, 0.6768], ["Al", 0.0815, 0.5228, 0.6666], ["O", 0.1186, 0.3705, 0.7661], ["O", 0.8654, 0.8429, 0.6989], ["Ta", 0.3182, 0.2223, 0.6795], ["Ta", 0.3709, 0.7786, 0.9171], ["O", 0.0077, 0.2174, 0.7315], ["Al", 0.8176, 0.9161, 0.7384], ["O", 0.4024, 0.3557, 0.4938], ["O", 0.349, 0.4309, 0.5745], ["O", 0.5103, 0.7196, 0.7743], ["O", 0.7199, 0.1409, 0.9012], ["O", 0.6994, 0.2356, 0.6723], ["Al", 0.4908, 0.7526, 0.5977], ["O", 0.2099, 0.1775, 0.8009], ["O", 0.0824, 0.2604, 0.8528], ["O", 0.0774, 0.9982, 0.8231], ["O", 0.0764, 0.7878, 0.8316], ["Ta", 0.7394, 0.6685, 0.6658], ["O", 0.014, 0.7824, 0.5513], ["O", 0.7923, 0.7408, 0.6225], ["O", 0.166, 0.2627, 0.6684], ["Al", 0.408, 0.4492, 0.798], ["O", 0.4503, 0.7842, 0.963], ["O", 0.4378, 0.6893, 0.8825], ["O", 0.2439, 0.1267, 0.7135], ["Al", 0.919, 0.4351, 0.9309], ["Al", 0.5932, 0.873, 0.7008], ["O", 0.2029, 0.1538, 0.5226], ["Ta", 0.9729, 0.38, 0.744], ["O", 0.5982, 0.8491, 0.6032], ["O", 0.8318, 0.642, 0.706], ["Al", 0.7258, 0.3677, 0.5496], ["Ta", 0.9418, 0.3476, 0.5455], ["O", 0.7065, 0.5052, 0.5481], ["O", 0.9243, 0.3571, 0.8097], ["Al", 0.1791, 0.6749, 0.7343], ["O", 0.3354, 0.1599, 0.631], ["O", 0.2307, 0.2791, 0.914], ["Ta", 0.4527, 0.0104, 0.8162], ["Ta", 0.6152, 0.6076, 0.5341], ["Ta", 0.7956, 0.6649, 0.8354], ["O", 0.2105, 0.9145, 0.6214], ["Ta", 0.2795, 0.1445, 0.5746], ["Al", 0.7284, 0.8134, 0.584], ["Ta", 0.6262, 0.7909, 0.7906], ["O", 0.6207, 0.6362, 0.9775], ["Al", 0.5905, 0.408, 0.8697], ["O", 0.9446, 0.6276, 0.823], ["O", 0.4803, 0.1172, 0.7823], ["O", 0.5539, 0.4128, 0.6865], ["Al", 0.1853, 0.0767, 0.8353], ["Ta", 0.3879, 0.8925, 0.5256], ["O", 0.0112, 0.8739, 0.8967], ["O", 0.3038, 0.377, 0.819], ["O", 0.5362, 0.4016, 0.601], ["Ta", 0.1758, 0.3169, 0.8119], ["O", 0.5138, 0.9603, 0.5159], ["O", 0.1846, 0.476, 0.6344], ["Al", 0.9958, 0.3726, 0.8581], ["O", 0.3199, 0.0361, 0.8459], ["O", 0.6105, 0.2894, 0.5467], ["O", 0.3325, 0.3798, 0.6902], ["O", 0.0528, 0.0585, 0.6623], ["Ta", 0.8674, 0.8405, 0.9189], ["Al", 0.4158, 0.5601, 0.8646], ["O", 0.9657, 0.4629, 0.5114], ["O", 0.0287, 0.3484, 0.9143], ["O", 0.4608, 0.8726, 0.7073], ["O", 0.6351, 0.2624, 0.7499], ["O", 0.8807, 0.8749, 0.4922], ["O", 0.3534, 0.4809, 0.8977], ["Al", 0.0806, 0.9791, 0.6195], ["O", 0.3313, 0.0025, 0.5564], ["O", 0.6032, 0.0817, 0.5906], ["O", 0.8898, 0.9038, 0.7828], ["O", 0.0963, 0.1826, 0.973], ["O", 0.7494, 0.7515, 0.927], ["O", 0.035, 0.9914, 0.5109], ["O", 0.4259, 0.9229, 0.9039], ["O", 0.6857, 0.5381, 0.6491], ["O", 0.5436, 0.2991, 0.8985], ["Ta", 0.7355, 0.0937, 0.674], ["Al", 0.0726, 0.0996, 0.542], ["O", 0.7742, 0.5298, 0.8077], ["Ta", 0.9626, 0.9085, 0.8314], ["Ta", 0.3274, 0.8871, 0.6509], ["O", 0.9346, 0.791, 0.9632], ["O", 0.4996, 0.4682, 0.8374], ["Al", 0.7977, 0.5735, 0.7545], ["O", 0.2183, 0.2796, 0.5863], ["Al", 0.3507, 0.8631, 0.7378], ["O", 0.5059, 0.5017, 0.5221], ["O", 0.102, 0.6361, 0.4862], ["O", 0.2659, 0.6901, 0.9383], ["O", 0.6781, 0.8803, 0.7435], ["Al", 0.8439, 0.0795, 0.8999], ["Al", 0.444, 0.4223, 0.7188], ["O", 0.04, 0.3981, 0.5837], ["O", 0.6281, 0.1272, 0.4954], ["O", 0.1265, 0.6633, 0.8858], ["Ta", 0.5746, 0.1601, 0.905], ["O", 0.1871, 0.3996, 0.5199], ["O", 0.8248, 0.0669, 0.6339], ["O", 0.6266, 0.7477, 0.6821], ["O", 0.0029, 0.6308, 0.6546], ["O", 0.8039, 0.331, 0.5086], ["O", 0.8124, 0.9119, 0.5681], ["O", 0.7025, 0.7372, 0.542], ["O", 0.756, 0.7045, 0.7765], ["O", 0.8712, 0.9981, 0.8594], ["O", 0.5697, 0.9155, 0.813], ["O", 0.5506, 0.6257, 0.5962], ["O", 0.2411, 0.7797, 0.5245], ["O", 0.3515, 0.889, 0.4727], ["O", 0.9048, 0.3581, 0.978], ["O", 0.1741, 0.0919, 0.8882], ["O", 0.6997, 0.4896, 0.7339], ["Ta", 0.0947, 0.2133, 0.9142], ["Ta", 0.4563, 0.3591, 0.5493], ["Ta", 0.1426, 0.5949, 0.942], ["O", 0.6585, 0.7363, 0.8405], ["O", 0.6344, 0.6316, 0.4816], ["O", 0.0237, 0.4236, 0.6947], ["O", 0.4518, 0.7696, 0.5486], ["Al", 0.5606, 0.9808, 0.6185], ["O", 0.4107, 0.5477, 0.658], ["Al", 0.6466, 0.1467, 0.5485], ["O", 0.1636, 0.5843, 0.5675], ["Ta", 0.0843, 0.6178, 0.8299], ["O", 0.6908, 0.3524, 0.844], ["O", 0.449, 0.3467, 0.7633], ["Ta", 0.6952, 0.3511, 0.7141], ["O", 0.8308, 0.355, 0.5824], ["O", 0.2559, 0.998, 0.9553], ["O", 0.2452, 0.8622, 0.8929], ["O", 0.1434, 0.6224, 0.7804], ["O", 0.3704, 0.9239, 0.783], ["O", 0.9971, 0.2141, 0.5355], ["O", 0.3792, 0.3384, 0.9711], ["Ta", 0.1019, 0.1582, 0.6971], ["O", 0.7936, 0.5054, 0.951], ["O", 0.1457, 0.0809, 0.5882], ["O", 0.3553, 0.5864, 0.8174], ["O", 0.3873, 0.7622, 0.6313], ["O", 0.1111, 0.6574, 0.9897], ["O", 0.4117, 0.5287, 0.7494], ["O", 0.2621, 0.8987, 0.7008], ["Ta", 0.1253, 0.6952, 0.5361], ["O", 0.7825, 0.1328, 0.5518], ["O", 0.628, 0.9839, 0.668], ["O", 0.8777, 0.4194, 0.8795], ["O", 0.9573, 0.1475, 0.9111], ["Ta", 0.5404, 0.5065, 0.6365], ["Al", 0.2839, 0.5006, 0.6684], ["Ta", 0.1866, 0.4222, 0.574], ["O", 0.813, 0.975, 0.9367], ["O", 0.194, 0.5753, 0.6979], ["Al", 0.8405, 0.0448, 0.583], ["O", 0.7976, 0.0472, 0.7197], ["O", 0.4478, 0.2031, 0.7055], ["O", 0.7809, 0.5965, 0.882], ["O", 0.0059, 0.5448, 0.9338], ["O", 0.4314, 0.978, 0.6332], ["Al", 0.3912, 0.6488, 0.7735], ["O", 0.5988, 0.5171, 0.904], ["O", 0.0825, 0.7607, 0.7162], ["O", 0.4034, 0.2218, 0.5536]]}, "definitions": "The barrier for holes is the channel's valence edge less the insulator's, and that for electrons is the insulator's conduction edge less the channel's. By our own rule, the glass's valence edge passes over one filled level for every 20 anions, which in oxides usually puts it 0.2 to 0.7 eV under the highest, and with nitrogen can put it further. Its conduction edge passes over up to as many empty levels that are spread over fewer than ten atoms.", "notes_on_the_results": {"caveats": ["The channel has next to no gap in this calculation, and any that the real one has would lower the barrier for electrons."]}, "run_times": ["r²SCAN and HSE06 on the channel's crystal in our DFT code (8 atoms): 296 s on 16 vCPUs (Intel Xeon).", "melt, quench and vibrations of the glass with PET-MAD, 6 runs (108 atoms): 1,697 to 1,790 s each on 4 vCPUs (AMD EPYC).", "r²SCAN relaxation of the glass in our DFT code, 6 runs (108 atoms): 125 to 575 s each on 16 vCPUs (AMD EPYC).", "levels of the glass in our DFT code, once with HSE06 and twice with dielectric-dependent PBE0, 6 runs (108 atoms): 189 to 618 s each on 16 vCPUs (AMD EPYC, Intel Xeon).", "melt and quench of the insulator on the channel with PET-MAD, 10 runs (274 atoms): 667 to 1,857 s each on 16 vCPUs (AMD EPYC, Intel Xeon).", "r²SCAN relaxation of the stack in our DFT code, 10 runs (274 atoms): 377 to 624 s each on 16 vCPUs (AMD EPYC, Intel Xeon)."]}